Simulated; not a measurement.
{"formula": "La3Si2O8Cl", "space_group": "C2/c", "property": "orbital make-up of the electronic states", "method": {"name": "r²SCAN, with Löwdin's projections of the states", "program": "our DFT code", "known_error": "In our tests on 61 crystals, our DFT code and VASP agreed within 0.05 eV on a centre and 1 point on a share nine times in ten, but another choice of orbitals often changes a share by 10 to 60% of itself, and typically moves a centre by 0.1 eV, or by 0.3 for an early metal's d and 0.7 for a metal's p."}, "notes": ["Our DFT code projects the states on free atoms' orbitals, made orthogonal by Löwdin's method, and our own script averages over energy, so counts and shares are approximate.", "A shell's centre is the mean energy of the middle 80% of its filled states, over all its element's atoms, and its marks are the means around their 10% and 90% points. Its count includes its share of the bonds, so a formally empty shell has one too.", "What a shell has below the lowest energy that is counted, as in the 2s bands of N, O and F, is left out, so its count can be short.", "Energies are from the valence-band top, and states are counted down to −12 eV. A shell may have gaps between its marks, so its centre is a mean and needn't be a level. Weight in a distant band can pull a mark far out, and the centre too.", "The shares of the highest filled and the lowest empty state are means over any states that are degenerate with them. Those within 0.3 eV can differ, since a flatter band nearby can outweigh that state.", "The rest of the states lies in shells that aren't named, such as most elements' outer s, or in no orbital, as between the atoms. Most metals' empty p shells aren't projected on, so their neighbours' counts and shares take in part of that weight.", "The d shell of La is wide enough to take in part of the neighbours' states, so its weight in the filled states can be too high.", "The f shell of La is empty in the free atom, so its count is mixed in from other states, and its weight in the filled states depends much on the projection.", "r²SCAN puts the empty f levels of La too low, so their share of the lowest empty states can be too high.", "The remaining notes are on the crystal's structure and ground state.", "The gap in r²SCAN is typically 20 to 30% too narrow, by our tests."], "values": {"filled_shells": {"La 5d": {"electrons_per_atom": 1.1, "centre_eV": -2.32, "lower_mark_eV": -4.2, "upper_mark_eV": -0.7}, "La 4f": {"electrons_per_atom": 0.2, "centre_eV": -1.41, "lower_mark_eV": -3.7, "upper_mark_eV": -0.3}, "Si 3p": {"electrons_per_atom": 0.8, "centre_eV": -3.43, "lower_mark_eV": -4.0, "upper_mark_eV": -2.1}, "O 2p": {"electrons_per_atom": 5.0, "centre_eV": -1.82, "lower_mark_eV": -4.2, "upper_mark_eV": -0.4}, "Cl 3p": {"electrons_per_atom": 5.4, "centre_eV": -1.44, "lower_mark_eV": -2.4, "upper_mark_eV": -0.6}}, "shares_within_0.3_eV_of_the_valence_band_top_percent": {"O 2p": 90, "Cl 3p": 4, "La 5d": 2, "La 4f": 2, "the rest": 2}, "shares_within_0.3_eV_of_the_conduction_band_bottom_percent": {"La 4f": 96, "La 5d": 3, "O 2p": 1, "the rest": 1}, "shares_of_the_highest_filled_state_percent": {"O 2p": 87, "Cl 3p": 6, "La 4f": 2, "La 5d": 1, "the rest": 3}, "shares_of_the_lowest_empty_state_percent": {"La 4f": 96, "La 5d": 2, "the rest": 1}}, "structure": {"cell": {"a": 14.547, "b": 6.53, "c": 8.855, "beta": 98.39}, "sites": [["La", "4e", 0, 0.0676, 0.25], ["La", "8f", 0.1849, 0.3963, 0.67], ["Si", "8f", 0.1583, 0.0557, 0.0265], ["O", "8f", 0.0789, 0.1209, 0.5323], ["O", "8f", 0.145, 0.2354, 0.1467], ["O", "8f", 0.1545, 0.1175, 0.8486], ["O", "8f", 0.2412, 0.4435, 0.4187], ["Cl", "4e", 0, 0.5257, 0.25]], "relaxed_in": "r²SCAN", "starting_structure": "a measured one from the Crystallography Open Database"}, "ground_state": {"method": "r²SCAN", "program": "our DFT code", "energy_above_hull_meV_per_atom": 0, "magnetic_order": "none"}, "run_times": {"this_property": ["Our DFT code, r²SCAN single point with density of states (28 atoms, 75 k-points, 700-point k-mesh for the density of states): 70 s on 16 vCPUs (AMD EPYC)."]}}